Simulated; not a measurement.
{"formula": "Ni3GaTe2", "space_group": "P6_3/mmc", "property": "electric field gradients and quadrupole couplings", "method": {"name": "r²SCAN+rVV10", "program": "our DFT code", "known_error": "In our tests on 74 crystals, 83 quadrupole couplings of various elements lay typically 10% from the measured ones, and within 25% four times in five, though small ones can be far off."}, "notes": ["The gradients are for atoms at rest. Vzz is the tensor's principal value of largest size. A coupling is the size of eQVzz/h, for the isotope's tabulated quadrupole moment Q (Stone, IAEA, INDC(NDS)-0833, 2021). A site's number counts its element's sites in the structure's order.", "Spin–orbit coupling is left out, which can move the gradients at and beside Te. In our tests it moved some heavy elements' by next to nothing, and Bi's in Bi₂Se₃ by over half."], "caution": "Some of these results are doubtful; see the notes after them.", "structure": {"cell": {"a": 3.935, "c": 16.152}, "sites": [["Ni", "2c", "1/3", "2/3", 0.25], ["Ni", "4e", 0, 0, 0.1695], ["Ga", "2d", "1/3", "2/3", 0.75], ["Te", "4f", "1/3", "2/3", 0.0953]], "relaxed_in": "r²SCAN+rVV10", "starting_structure": "a calculated one from the Open Quantum Materials Database"}, "values": {"sites": {"Ni1": {"Vzz_1e21_V_per_m2": 3.94, "asymmetry": 0.0, "isotope": "61Ni", "quadrupole_coupling_size_MHz": 15.4, "highest_NQR_line_MHz": 7.71}, "Ni2": {"Vzz_1e21_V_per_m2": 0.54, "asymmetry": 0.0, "isotope": "61Ni", "quadrupole_coupling_size_MHz": 2.1, "highest_NQR_line_MHz": 1.05}, "Ga": {"Vzz_1e21_V_per_m2": 16.0, "asymmetry": 0.0, "Vzz_axis": "along c", "isotope": "69Ga", "quadrupole_coupling_size_MHz": 66.1, "highest_NQR_line_MHz": 33.1}, "Te": {"Vzz_1e21_V_per_m2": -4.38, "asymmetry": 0.0}}}, "ground_state": {"method": "r²SCAN+rVV10", "program": "our DFT code", "energy_above_hull_meV_per_atom": 0, "magnetic_order": "none"}, "notes_on_the_results": {"notes": ["By Löwdin's projections, Ga's p orbital along the axis of Vzz holds 0.64 electrons, and the two across it 0.95 each on average. These counts move charge from anions to cations, so they compare only between sites with like neighbours, and to about 0.03 electron. In our tests such counts followed large changes of a gradient, but not always those of about 10%.", "The gradient at Ni1 and Ni2 is less sure than the known error says. In our repeats of gradients over 0.3 × 10²¹ V/m² that passed our other checks, our DFT code's and VASP's sizes differed by over a quarter at 17 of 48 sites of Ni and 12 of 44 of Ir, against 4% of all others.", "At Ni1, Ni2 and Te, a coarser mesh of k-points may change the gradient by up to a quarter, or by 0.04 × 10²¹ V/m² where it is small."]}, "run_times": {"this_property": ["Our DFT code, r²SCAN+rVV10 single point with electric field gradients (12 atoms, 1,024 k-points): 13 s on 16 vCPUs (AMD EPYC).", "Our DFT code, r²SCAN+rVV10 single point with electric field gradients (12 atoms, 507 k-points): 23 s on 4 vCPUs (AMD EPYC).", "Our DFT code, r²SCAN+rVV10 single point (12 atoms, 507 k-points): 31 s on 4 vCPUs (AMD EPYC).", "Together these used 7.1 vCPU-minutes."]}}